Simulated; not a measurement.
{"formula": "CrF3", "space_group": "R-3c", "property": "an error bar on a formation energy", "method": {"name": "BEEF-vdW's ensemble, starting from the crystal as relaxed in r²SCAN+U (U = 1 eV on Cr)", "program": "VASP 6.6.1", "settings": {"compare": "elements"}, "run_in": "BEEF-vdW", "as_run": ["Energies in BEEF-vdW, by VASP. Each spread is one standard deviation over its ensemble of functionals, with the structures and densities held.", "The crystal was relaxed again in BEEF-vdW, from its ground state's magnetic order, and its volume grew by 8.6%."], "by_quantity": ["formation energy: BEEF-vdW, with its ensemble's spread"], "in_general": "The crystal, its elements and competing phases are relaxed in BEEF-vdW, which has an ensemble of variants (Wellendorff et al., 2012). All variants are GGAs with the same dispersion, so their spread misses shared errors. Of our 124 nonmagnetic compounds, 65% had a measured enthalpy within one spread. BEEF-vdW's formation enthalpies averaged 0.18 eV per atom too shallow for insulators, 0.12 for carbides, nitrides and borides, and about right for intermetallics. VASP gives the energies, their parts, forces and stresses, and ASE makes the ensemble's members from the parts. Our own scripts step the structures to their minima, take differences between phases, and work out the members' spread and shares."}, "notes": ["Energies in BEEF-vdW, by VASP. Each spread is one standard deviation over its ensemble of functionals, with the structures and densities held.", "It wasn't set against any competing phase.", "BEEF-vdW is run without the Hubbard U that the ground state had on Cr, so a partly filled shell's gap may shrink or close.", "All the ensemble's functionals are GGAs, so its spread leaves out what a U or exact exchange would do to d or f electrons with moments. Our 124 test compounds had no moments."], "caution": "Some of these results are doubtful; see the notes after them.", "structure": {"cell": {"a": 4.916, "c": 13.296}, "sites": [["Cr", "6b", 0, 0, 0], ["F", "18e", 0.3685, 0, 0.25]], "relaxed_in": "r²SCAN+U (U = 1 eV on Cr)", "starting_structure": "a measured one from the Crystallography Open Database"}, "values": {"formation_energy_in_BEEF-vdW_in_eV_per_atom": "-2.796 (relaxed again to a volume 9% larger than its ground state's)", "spread_of_the_formation_energy_over_BEEF-vdW's_ensemble_in_eV_per_atom": "0.271 (relaxed again to a volume 9% larger than its ground state's)"}, "notes_on_the_results": {"notes": ["The crystal was relaxed again in BEEF-vdW, from its ground state's magnetic order, and its volume grew by 8.6%.", "Formation energy: −2.796 eV per atom, with a spread of 0.271, from antiferromagnetic bcc Cr (space group Im-3m) and F₂ molecules.", "In BEEF-vdW the crystal relaxed again to a volume 9% larger than its ground state's. So a difference from a value for the ground state's structure may be partly the structure's."], "on_the_method": {"uncertainty_of_the_calculation": {"formation energy": "0.27 eV per atom"}}}, "run_times": {"this_calculation": ["VASP, BEEF-vdW single point, 2 runs (8 atoms, spin-polarised): 41 s (4×4×4 k-mesh, light settings) and 1.7 min (6×6×6 k-mesh) on 16 vCPUs.", "The learned potential PET-OMat, finite-difference Hessian to precondition DFT's relaxation (8 atoms): 12 s on 4 vCPUs (AMD EPYC).", "VASP, BEEF-vdW relaxation (8 atoms, 4×4×4 k-mesh, spin-polarised, 4 steps): 2.0 min on 16 vCPUs (Intel Xeon).", "VASP, BEEF-vdW single point with its error ensemble, 3 runs: from 37 s (2 atoms, 4,394 k-points, spin-polarised) to 3.0 min (2 atoms, 1 k-point) on 16 vCPUs, summing to 5.6 min.", "Together these used 2.7 vCPU-hours."]}}